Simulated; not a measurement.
{"formula": "La2P3", "space_group": "R-3m", "property": "plasma frequency and Fermi velocity", "method": {"name": "r²SCAN", "program": "The DFT code and BoltzTraP2 26.3.1", "known_error": "In our tests on 28 metals, its plasma frequencies missed the measured ones by 13% in the median and were mostly too high, most of all in the magnets Fe and FeSn, at 1.7 and 2.6 times the measured."}, "notes": ["BoltzTraP2 interpolated the bands from 512 irreducible k-points. The sums over the Fermi surface are at 300 K, without spin–orbit coupling. The plasma frequency is Drude's, unscreened. All electrons are taken to have one mean free path λ, which isn't calculated. Correlations that make electrons heavier are left out."], "structure": {"cell": {"a": 4.228, "c": 22.83}, "sites": [["La", "6c", 0, 0, 0.4112], ["P", "3a", 0, 0, 0], ["P", "6c", 0, 0, 0.1692]], "relaxed_in": "r²SCAN", "starting_structure": "a calculated one from the Alexandria database"}, "values": {"plasma_frequency_eV": 4.12, "rms_fermi_velocity_1e5_m_per_s": 7.93, "resistivity_times_mean_free_path_1e-16_ohm_m2": 23.9, "lowest_plasma_frequency_eV": 1.04, "highest_plasma_frequency_eV": 4.99, "resistivity_times_mean_free_path_along_best_axis_1e-16_ohm_m2": 16.3, "resistivity_times_mean_free_path_along_worst_axis_1e-16_ohm_m2": 306}, "ground_state": {"method": "r²SCAN", "program": "dft", "energy_above_hull_meV_per_atom": 143, "magnetic_order": "none"}, "notes_on_the_results": {"notes": ["The plasma frequency is 4.99 eV in the ab plane and 1.04 along c, with a root mean square of 4.12. On their own k-mesh, these sums have 0.24 states per eV and atom at the Fermi level.", "The resistivity times λ is 16.3 × 10⁻¹⁶ Ω m² in the ab plane and 306 along c, with a harmonic mean of 23.9."]}, "run_times": {"this_property": ["r²SCAN single point with band energies, 4 runs (5 atoms, 400 k-points): from 17 s (bands at 80 k-points) to 35 s (bands at 320 k-points) on 4 vCPUs (Intel Xeon), summing to 1.7 min.", "r²SCAN single point with band energies (5 atoms, 400 k-points, bands at 512 k-points): 7 s on 16 vCPUs (Intel Xeon).", "BoltzTraP2, band interpolation and Boltzmann transport, 3 runs (5 atoms, 4 bands): from 4 s (512 irreducible k-points) to 7 s (213 irreducible k-points) on 4 vCPUs (AMD EPYC), summing to 18 s.", "Together these used 10 vCPU-minutes."]}}